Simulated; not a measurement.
{"formula": "Cs2Cu2CdBr6", "space_group": "C2/m", "property": "electric field gradients and quadrupole couplings", "method": {"name": "r²SCAN+rVV10", "program": "dft", "known_error": "In our tests on 74 crystals, 83 quadrupole couplings of various elements lay typically 10% from the measured ones, and within 25% four times in five, though small ones can be far off."}, "notes": ["The gradients are for atoms at rest. Vzz is the tensor's principal value of largest size. A coupling is the size of eQVzz/h, for the isotope's tabulated quadrupole moment Q (Stone, IAEA, INDC(NDS)-0833, 2021). A site's number counts its element's sites in the structure's order.", "The remaining notes are on the crystal's structure and ground state.", "r²SCAN binds monovalent Cu in halides too weakly against divalent Cu and the metal, by 0.3 to 0.5 eV for each Cu atom in our tests against measurement. So it makes the real CuCl, CuBr and CuI unstable, and halides with less Cu too stable.", "r²SCAN+rVV10 puts Cu's and Ag's filled d levels too high, so such a compound's gap is typically 1 to 2 eV too narrow, and can close."], "structure": {"cell": {"a": 13.542, "b": 7.736, "c": 7.78, "beta": 122.5}, "sites": [["Cs", "4i", 0.2425, 0, 0.7329], ["Cu", "4i", 0.4379, 0, 0.3012], ["Cd", "2a", 0, 0, 0], ["Br", "4i", 0.2446, 0, 0.2264], ["Br", "8j", 0.022, 0.2423, 0.2776]], "relaxed_in": "r²SCAN+rVV10", "starting_structure": "a calculated one from the Alexandria database"}, "values": {"sites": {"Cs": {"Vzz_1e21_V_per_m2": 1.31, "asymmetry": 0.24, "isotope": "133Cs", "quadrupole_coupling_size_MHz": 0.109, "highest_NQR_line_MHz": 0.023}, "Cu": {"Vzz_1e21_V_per_m2": 10.2, "asymmetry": 0.02, "Vzz_axis": "towards a neighbouring Cu", "isotope": "63Cu", "quadrupole_coupling_size_MHz": 54.5, "highest_NQR_line_MHz": 27.2}, "Cd": {"Vzz_1e21_V_per_m2": 2.46, "asymmetry": 0.16}, "Br1": {"Vzz_1e21_V_per_m2": 25.5, "asymmetry": 0.17, "isotope": "79Br", "quadrupole_coupling_size_MHz": 190, "highest_NQR_line_MHz": 95.5}, "Br2": {"Vzz_1e21_V_per_m2": 24.2, "asymmetry": 0.37, "isotope": "79Br", "quadrupole_coupling_size_MHz": 181, "highest_NQR_line_MHz": 92.6}}}, "ground_state": {"method": "r²SCAN+rVV10", "program": "dft", "energy_above_hull_meV_per_atom": 36, "magnetic_order": "none"}, "notes_on_the_results": {"notes": ["By Löwdin's projections, Cu's d orbitals hold 9.86 electrons, and dxy + dx²−y² − (dxz + dyz)/2 − dz² is +0.03, with z along the axis of Vzz. These counts move charge from anions to cations, so they compare only between sites with like neighbours, and to about 0.03 electron. A positive imbalance makes Vzz more positive, but uneven p orbitals, which aren't counted, often outweigh it."]}, "run_times": {"this_property": ["r²SCAN+rVV10 single point with electric field gradients (11 atoms, 120 k-points): 6 s on 16 vCPUs (AMD EPYC).", "r²SCAN+rVV10 single point (11 atoms, 120 k-points): 15 s on 16 vCPUs (Intel Xeon).", "Together these used 5.6 vCPU-minutes."]}}